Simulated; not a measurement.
{"series": "Ions by the loss of SiH3 from AlHₙ(SiH3), in the gas", "what_changes": "the number of H ligands, n", "about": "These values are gathered from the members' own records, and the series may have further members that aren't given here. A pair of members is compared in the methods that have both. The methods disagree on it if two put it in opposite orders, each by more than any stated margin, and it's otherwise too close to tell if one is within that margin. Signs are counted likewise. A percentage is null where the mean size is within the margin. Agreement between methods doesn't show that they're right.", "quantities": [{"quantity": "the threshold at 0 K of dissociative attachment, with the electron on what is lost, in eV", "methods_and_checks": ["A threshold is the least energy that an electron has to bring for the parts at rest, with no barrier or resonance calculated, and a negative one means that the step gives out energy. Single points in PySCF, in a triple-zeta basis with diffuse functions (quadruple zeta for CCSD(T)), on ωB97X-D3(BJ) structures, with a shared spin–orbit shift and, unless the value is vertical, zero-point energy. A member may never have been made. Each ion has the lowest form that any start reached. Other isomers weren't searched for, and may lie lower. Thresholds of attachment aren't checked against measurements."], "members": [{"member": "e⁻ + Al(SiH3) → Al + SiH3⁻", "ωB97M-V": 1.02, "PBE0-D3(BJ)": 1.04, "r²SCAN-D4": 0.94, "B2GP-PLYP-D3(BJ)": 1.14, "CCSD(T)": 1.05}, {"member": "e⁻ + AlH(SiH3) → AlH + SiH3⁻", "ωB97M-V": -0.05, "PBE0-D3(BJ)": 0.36, "r²SCAN-D4": 0.46, "B2GP-PLYP-D3(BJ)": 0.31, "CCSD(T)": 0.12}, {"member": "e⁻ + AlH2(SiH3) → AlH2 + SiH3⁻", "ωB97M-V": 1.57, "PBE0-D3(BJ)": 1.55, "r²SCAN-D4": 1.47, "B2GP-PLYP-D3(BJ)": 1.68, "CCSD(T)": 1.6}], "agreement": {"margin": 0.05, "all methods": {"on_each_member's_sign": {"agree": 2, "disagree": 0, "too_close_to_tell": 1}, "on_each_pair's_order": {"agree": 3, "disagree": 0}}, "PBE0-D3(BJ) against ωB97M-V": {"on_each_member's_sign": {"agree": 2, "disagree": 0, "too_close_to_tell": 1}, "on_each_pair's_order": {"agree": 3, "disagree": 0}, "mean_difference": 0.137, "mean_absolute_difference_as_percent_of_the_mean_size": 17.0, "mean_absolute_difference_in_changes_between_members_as_percent_of_their_mean_size": 26.5}, "r²SCAN-D4 against ωB97M-V": {"on_each_member's_sign": {"agree": 2, "disagree": 0, "too_close_to_tell": 1}, "on_each_pair's_order": {"agree": 3, "disagree": 0}, "mean_difference": 0.11, "mean_absolute_difference_as_percent_of_the_mean_size": 26.1, "mean_absolute_difference_in_changes_between_members_as_percent_of_their_mean_size": 37.7}, "B2GP-PLYP-D3(BJ) against ωB97M-V": {"on_each_member's_sign": {"agree": 2, "disagree": 0, "too_close_to_tell": 1}, "on_each_pair's_order": {"agree": 3, "disagree": 0}, "mean_difference": 0.197, "mean_absolute_difference_as_percent_of_the_mean_size": 22.3, "mean_absolute_difference_in_changes_between_members_as_percent_of_their_mean_size": 15.4}, "CCSD(T) against ωB97M-V": {"on_each_member's_sign": {"agree": 2, "disagree": 0, "too_close_to_tell": 1}, "on_each_pair's_order": {"agree": 3, "disagree": 0}, "mean_difference": 0.0767, "mean_absolute_difference_as_percent_of_the_mean_size": 8.7, "mean_absolute_difference_in_changes_between_members_as_percent_of_their_mean_size": 8.6}}}, {"quantity": "the threshold at 0 K of dissociative ionisation, in eV", "methods_and_checks": ["A threshold is the least energy that an electron has to bring for the parts at rest, with no barrier or resonance calculated, and a negative one means that the step gives out energy. Single points in PySCF, in a triple-zeta basis with diffuse functions (quadruple zeta for CCSD(T)), on ωB97X-D3(BJ) structures, with a shared spin–orbit shift and, unless the value is vertical, zero-point energy. A member may never have been made. Each ion has the lowest form that any start reached. Other isomers weren't searched for, and may lie lower. The check that follows covers only the members that are marked as within it. On 16 measured thresholds of dissociative ionisation (of halomethanes, three hydrides and three carbonyls), ωB97M-V is off by a mean of 0.25 eV (2.1%), which passes the limit of 3% that was set beforehand, as do its trends."], "members": [{"member": "e⁻ + Al(SiH3) → Al⁺ + SiH3 + 2 e⁻", "ωB97M-V": 8.13, "PBE0-D3(BJ)": 8.44, "r²SCAN-D4": 8.37, "B2GP-PLYP-D3(BJ)": 8.26, "CCSD(T)": 8.39}, {"member": "e⁻ + AlH(SiH3) → AlH⁺ + SiH3 + 2 e⁻", "ωB97M-V": 9.59, "PBE0-D3(BJ)": 9.81, "r²SCAN-D4": 9.74, "B2GP-PLYP-D3(BJ)": 9.66, "CCSD(T)": 9.78}, {"member": "e⁻ + AlH2(SiH3) → AlH2⁺ + SiH3 + 2 e⁻", "ωB97M-V": 9.98, "PBE0-D3(BJ)": 10.08, "r²SCAN-D4": 10.02, "B2GP-PLYP-D3(BJ)": 9.98, "CCSD(T)": 10.07}], "agreement": {"margin": 0.05, "all methods": {"on_each_member's_sign": {"agree": 3, "disagree": 0}, "on_each_pair's_order": {"agree": 3, "disagree": 0}}, "PBE0-D3(BJ) against ωB97M-V": {"on_each_member's_sign": {"agree": 3, "disagree": 0}, "on_each_pair's_order": {"agree": 3, "disagree": 0}, "mean_difference": 0.21, "mean_absolute_difference_as_percent_of_the_mean_size": 2.3, "mean_absolute_difference_in_changes_between_members_as_percent_of_their_mean_size": 11.4}, "r²SCAN-D4 against ωB97M-V": {"on_each_member's_sign": {"agree": 3, "disagree": 0}, "on_each_pair's_order": {"agree": 3, "disagree": 0}, "mean_difference": 0.143, "mean_absolute_difference_as_percent_of_the_mean_size": 1.6, "mean_absolute_difference_in_changes_between_members_as_percent_of_their_mean_size": 10.8}, "B2GP-PLYP-D3(BJ) against ωB97M-V": {"on_each_member's_sign": {"agree": 3, "disagree": 0}, "on_each_pair's_order": {"agree": 3, "disagree": 0}, "mean_difference": 0.0667, "mean_absolute_difference_as_percent_of_the_mean_size": 0.7, "mean_absolute_difference_in_changes_between_members_as_percent_of_their_mean_size": 7.0}, "CCSD(T) against ωB97M-V": {"on_each_member's_sign": {"agree": 3, "disagree": 0}, "on_each_pair's_order": {"agree": 3, "disagree": 0}, "mean_difference": 0.18, "mean_absolute_difference_as_percent_of_the_mean_size": 1.9, "mean_absolute_difference_in_changes_between_members_as_percent_of_their_mean_size": 9.2}}}, {"quantity": "the threshold at 0 K of dissociative attachment, with the electron on what remains, in eV", "methods_and_checks": ["A threshold is the least energy that an electron has to bring for the parts at rest, with no barrier or resonance calculated, and a negative one means that the step gives out energy. Single points in PySCF, in a triple-zeta basis with diffuse functions (quadruple zeta for CCSD(T)), on ωB97X-D3(BJ) structures, with a shared spin–orbit shift and, unless the value is vertical, zero-point energy. A member may never have been made. Each ion has the lowest form that any start reached. Other isomers weren't searched for, and may lie lower. Thresholds of attachment aren't checked against measurements."], "members": [{"member": "e⁻ + Al(SiH3) → Al⁻ + SiH3", "ωB97M-V": 2.15, "PBE0-D3(BJ)": 1.85, "r²SCAN-D4": 1.63, "B2GP-PLYP-D3(BJ)": 2.08, "CCSD(T)": 1.99}, {"member": "e⁻ + AlH(SiH3) → AlH⁻ + SiH3", "ωB97M-V": 1.34, "PBE0-D3(BJ)": 1.35, "r²SCAN-D4": 1.3, "B2GP-PLYP-D3(BJ)": 1.44, "CCSD(T)": 1.29}, {"member": "e⁻ + AlH2(SiH3) → AlH2⁻ + SiH3", "ωB97M-V": 1.91, "PBE0-D3(BJ)": 1.87, "r²SCAN-D4": 1.81, "B2GP-PLYP-D3(BJ)": 1.99, "CCSD(T)": 1.86}], "agreement": {"margin": 0.05, "all methods": {"on_each_member's_sign": {"agree": 3, "disagree": 0}, "on_each_pair's_order": {"agree": 2, "disagree": 1}}, "PBE0-D3(BJ) against ωB97M-V": {"on_each_member's_sign": {"agree": 3, "disagree": 0}, "on_each_pair's_order": {"agree": 2, "disagree": 0, "too_close_to_tell": 1}, "mean_difference": -0.11, "mean_absolute_difference_as_percent_of_the_mean_size": 6.5, "mean_absolute_difference_in_changes_between_members_as_percent_of_their_mean_size": 38.3}, "r²SCAN-D4 against ωB97M-V": {"on_each_member's_sign": {"agree": 3, "disagree": 0}, "on_each_pair's_order": {"agree": 2, "disagree": 1}, "mean_difference": -0.22, "mean_absolute_difference_as_percent_of_the_mean_size": 12.2, "mean_absolute_difference_in_changes_between_members_as_percent_of_their_mean_size": 59.3}, "B2GP-PLYP-D3(BJ) against ωB97M-V": {"on_each_member's_sign": {"agree": 3, "disagree": 0}, "on_each_pair's_order": {"agree": 3, "disagree": 0}, "mean_difference": 0.0367, "mean_absolute_difference_as_percent_of_the_mean_size": 4.6, "mean_absolute_difference_in_changes_between_members_as_percent_of_their_mean_size": 21.0}, "CCSD(T) against ωB97M-V": {"on_each_member's_sign": {"agree": 3, "disagree": 0}, "on_each_pair's_order": {"agree": 3, "disagree": 0}, "mean_difference": -0.0867, "mean_absolute_difference_as_percent_of_the_mean_size": 4.8, "mean_absolute_difference_in_changes_between_members_as_percent_of_their_mean_size": 13.6}}}]}